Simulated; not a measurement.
{"formula": "NaLiHSiB3O8", "space_group": "P2_1/c", "property": "relaxed structure and ground state", "method": {"name": "r²SCAN+D3", "program": "dft", "in_general": "The crystal is relaxed with density functional theory in a plane-wave PAW code, using r²SCAN+D3, with spin. That is r²SCAN, a meta-GGA functional, with the D3(BJ) correction for dispersion forces. DFT starts from a learned potential's guess (PET-MAD or PET-OMat) where that lies near the starting structure, and from the starting structure too where the guess goes far. A few collinear magnetic orders are tried wherever a moment survives, and the relaxation keeps the starting symmetry unless such an order lowers it. All this is at 0 K, for perfectly ordered crystals, without zero-point energy, spin–orbit coupling or a Hubbard U. D3 adds an attraction between pairs of atoms, whose strength goes by their elements and their numbers of neighbours. It is used with Becke–Johnson damping and without its three-body term. D4 has one, but its pair terms differ too, since they depend on charges and have other fitted numbers. In the binding between layers, chains or molecules, that difference outweighed the triples in about half of 38 crystals that we compared. For some elements the pairs' strength can change abruptly with the number of neighbours, which put steps of up to 75 meV per atom in the energies of their measured crystals as we scaled the cells. Such steps turned up with Cr, Mn, Fe, Co, Ni, Ge, Mo, Tc, Ru, Pd, In, Sn, W, Re, Tl and Pb, though seldom with some of them."}, "structure": {"cell": {"a": 6.707, "b": 13.744, "c": 7.617, "beta": 124.03}, "sites": [["Na", "4e", 0.0292, 0.008, 0.2439], ["Li", "4e", 0.458, 0.1987, 0.1328], ["H", "4e", 0.3109, 0.6154, 0.047], ["Si", "4e", 0.0433, 0.7478, 0.7045], ["B", "4e", 0.2324, 0.1505, 0.6877], ["B", "4e", 0.3185, 0.6494, 0.5797], ["B", "4e", 0.4642, 0.0046, 0.7138], ["O", "4e", 0.0267, 0.1529, 0.7104], ["O", "4e", 0.1232, 0.6574, 0.3561], ["O", "4e", 0.1875, 0.2223, 0.5258], ["O", "4e", 0.2474, 0.0504, 0.6199], ["O", "4e", 0.2762, 0.7163, 0.7058], ["O", "4e", 0.3176, 0.5458, 0.6439], ["O", "4e", 0.4529, 0.1717, 0.8875], ["O", "4e", 0.4687, 0.5917, 0.1597]], "relaxed_in": "r²SCAN+D3", "starting_structure": "a measured one from the Crystallography Open Database", "before_relaxation": {"space_group": "P2_1/c", "cell": {"a": 6.762, "b": 13.802, "c": 7.688, "beta": 124.09}, "sites": [["Na", "4e", 0.0267, 0.0094, 0.2456], ["Li", "4e", 0.462, 0.1995, 0.1383], ["H", "4e", 0.301, 0.6007, 0.064], ["Si", "4e", 0.0378, 0.7461, 0.7048], ["B", "4e", 0.2096, 0.1602, 0.6623], ["B", "4e", 0.308, 0.6507, 0.584], ["B", "4e", 0.471, 0.0022, 0.714], ["O", "4e", 0.0267, 0.1517, 0.7127], ["O", "4e", 0.115, 0.6584, 0.3491], ["O", "4e", 0.1843, 0.2241, 0.5105], ["O", "4e", 0.2543, 0.0506, 0.6239], ["O", "4e", 0.2673, 0.7182, 0.7102], ["O", "4e", 0.3154, 0.544, 0.648], ["O", "4e", 0.4511, 0.1725, 0.8802], ["O", "4e", 0.4701, 0.5949, 0.1638]]}}, "values": {"volume_Å3_per_atom": 9.7, "density_g_per_cm3": 2.5, "formation_energy_eV_per_atom": -2.535, "band_gap_eV": 6.11, "least_direct_gap_eV": 6.11, "magnetic_order": "none"}, "measured": ["Measured at 298 K: a = 6.762 Å, b = 13.802 Å, c = 7.688 Å and β = 124.09° (Whitfield et al., Acta Crystallographica B, 2007; COD 2102838). The relaxed volume is 2.1% smaller. In the measured cell, the relaxed fractional coordinates put every atom but H within 0.22 Å of its measured place, and every H within 0.27 Å. A measured place of H is often rough, above all where it was found with X-rays, which hardly see H and put it too near the atom that it is bonded to."], "notes_on_the_results": {"notes": ["Relaxed NaLiHSiB₃O₈: space group P2_1/c, 60 atoms in the primitive cell, 9.70 Å³ per atom, 2.50 g/cm³", "Neighbours: Na has 6 O at 2.23 to 2.70 Å [2 more O at 3.19 to 3.23 Å]. Li has 4 O at 1.87 to 2.01 Å [LiO₄, with angles of 102, 105, 120 and 121°; 1 more O at 2.65 Å]. H has 1 O at 0.97 Å, and faces 1 O at 2.07 Å (O–H···O 174°). Si has 4 O (1 at 1.61, 2 at 1.62 and 1 at 1.64 Å) [SiO₄ tetrahedron, angles 106 to 114°]. B1 and B2 have 4 O at 1.44 to 1.51 Å. B3 has 3 O (2 at 1.36 and 1 at 1.39 Å). O1 and O2 have 1 B at 1.46 to 1.48 Å, 1 Si at 1.62 to 1.64 Å (B–O–Si 124 to 128°) and 1 Na at 2.23 to 2.30 Å. O3 and O5 have 1 B at 1.47 Å, 1 Si at 1.61 to 1.62 Å (B–O–Si 135°) and 1 Li at 1.87 to 1.90 Å. O4 and O6 have 2 B at 1.36 to 1.51 Å (117 to 120° apart) and 2 Na at 2.45 to 2.70 Å. O7 has 2 B at 1.44 Å (120° apart) and 1 Li at 1.89 Å. O8 has 1 H at 0.97 Å, 1 B at 1.39 Å and 1 Li at 2.01 Å. The shortest Li–Si distance is 2.94 Å, Na–B 2.98 Å, Na–Si 3.45 Å, Na–Na 3.52 Å and Si–Si 3.81 Å.", "DFT ends in this structure both from the starting structure and from a learned potential's guess.", "Formation energy: −2.535 eV per atom, from bcc Na (space group Im-3m), bcc Li (space group Im-3m), H₂ molecules, Si (space group Fd-3m), α-rhombohedral B (space group R-3m) and O₂ molecules.", "Magnetism: no moments survive from a start with parallel spins.", "Band gap (r²SCAN+D3): 6.11 eV, direct, at Γ."]}, "run_times": {"this_calculation": ["The learned potential PET-MAD, first guess at the structure, which DFT may not use (60 atoms): 22 s on 4 vCPUs (AMD EPYC).", "r²SCAN+D3 single point, 3 runs (60 atoms): from 13 s to 17 s (both of those: 18 k-points, spin-polarised) on 16 vCPUs (AMD EPYC), summing to 44 s.", "r²SCAN+D3 relaxation, 2 runs (60 atoms, 7 steps): 17 s (12 k-points) and 20 s (18 k-points) on 16 vCPUs (AMD EPYC).", "r²SCAN+D3 single point with band energies, 2 runs (60 atoms, 18 k-points): 21 s (bands at 7 k-points) and 22 s (bands at 72 k-points) on 16 vCPUs.", "s-dftd3, D3 dispersion energies at several volumes (60 atoms): 2 s on 4 vCPUs (AMD EPYC).", "Together these used 35 vCPU-minutes."]}}